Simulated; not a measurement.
{"formula": "ScNiCu2", "space_group": "I4/mmm", "property": "Bader charges", "method": {"name": "r²SCAN, with Bader's analysis of the density", "program": "our DFT code", "known_error": "In our tests on over 100 crystals, our DFT code's and VASP's mean charges of an element differed by 0.01 e in the median, and by about 0.3 e at most, in perchlorates, where our DFT code's match a calculation with all the electrons."}, "notes": ["A Bader charge is not an oxidation state: in a salt it's usually smaller, and in an alloy it also counts how the atoms share the space.", "Our own script averages the atoms' charges, and gives any maximum of the density on a bond between two like atoms of a non-metal or metalloid to those atoms.", "Electrons between the atoms, as in an electride, count as an atom's unless the density has a maximum there."], "structure": {"cell": {"a": 3.628, "c": 8.035}, "sites": [["Sc", "2a", 0, 0, 0], ["Ni", "2b", 0, 0, 0.5], ["Cu", "4d", 0, 0.5, 0.25]], "relaxed_in": "r²SCAN", "starting_structure": "a calculated one from the Alexandria database"}, "values": {"mean_charges_e": {"Sc": 1.51, "Ni": -0.67, "Cu": -0.42}, "mean_basin_volumes_Å3": {"Sc": 9.8, "Ni": 14.8, "Cu": 14.1}}, "ground_state": {"method": "r²SCAN", "program": "our DFT code", "energy_above_hull_meV_per_atom": 58, "magnetic_order": "none"}, "run_times": {"this_property": ["Our DFT code, r²SCAN single point with Bader charges (4 atoms, 3,888 k-points): 21 s on 4 vCPUs (AMD EPYC)."]}}